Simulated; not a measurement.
{"formula": "BaPr2FeS5", "space_group": "I4/mcm", "property": "altermagnetism and spin splitting", "method": {"name": "r²SCAN", "program": "our DFT code", "known_error": "Its classing of a given order agreed with a second analysis for all 137 antiferromagnets in our tests, so it is as sure as the calculated order and structure."}, "notes": ["The class leaves out the moments of the 4f electrons that are held in the core, and so holds only while those have no order of their own.", "The remaining notes are on the crystal's structure and ground state.", "Pr is calculated as trivalent, with its 4f electrons held in the core, so their moment and levels are left out. Its PAW file is pslibrary's, regenerated with an added f projector that was set by agreement with VASP.", "r²SCAN can choose the wrong magnetic order, or give one to a crystal that really has none."], "caution": "The crystal's structure or ground state is in some doubt; see the notes after the results.", "structure": {"cell": {"a": 7.943, "c": 13.522}, "sites": [["Ba", "4a", 0, 0, 0.25], ["Pr", "8h", 0.1618, 0.6618, 0], ["Fe", "4b", 0, 0.5, 0.25], ["S", "4c", 0, 0, 0], ["S", "16l", 0.1484, 0.6484, 0.3633]], "relaxed_in": "r²SCAN", "starting_structure": "a calculated one from the Materials Project"}, "values": {"is_altermagnet_without_4f_moments": false, "largest_spin_moment_within_a_sphere_without_4f_moments_μB": 3.24}, "ground_state": {"method": "r²SCAN", "program": "our DFT code", "energy_above_hull_meV_per_atom": 11, "magnetic_order_without_4f_moments": "antiferromagnetic"}, "notes_on_the_results": {"notes": ["In the calculated order, spins are opposed in half of the Fe–Fe pairs at 5.62 Å and in none at 6.76 Å. The real crystal's pattern can be another.", "It isn't an altermagnet, since a translation takes one spin's atoms to the other's, which makes the two spins' bands the same at every k-point. None of the orders that were searched is one.", "The remaining notes are on the crystal's structure and ground state.", "Calculated moments can open a gap as narrow as this crystal's in one that is really a metal, as r²SCAN's do in TaSe₂, though a real gap may also be wider."]}}